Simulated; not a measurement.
{"formula": "Sr4PdO6", "space_group": "R-3c", "property": "quasiparticle band gap", "method": {"name": "G₀W₀ from r²SCAN, without phonons or spin–orbit coupling, but for the values that name the coupling", "program": "dft", "known_error": "In our tests on nine compounds of Fe, Co, Ni, Ru or Pt without moments, whose gaps are under 3 eV, G₀W₀ from r²SCAN missed the measured gap by 0.25 eV on average, and was usually too wide."}, "notes": ["For the gap with spin–orbit coupling, each band edge is moved as the coupling moves it in r²SCAN.", "Excitons absorb light below this gap: by some tens of meV in a covalent semiconductor, by up to several tenths of an eV in an oxide, and by 1 to 4 eV where molecular ions or separate groups, such as NO₂⁻ or VO₄³⁻, hold them.", "The DFT code gives the quasiparticle levels, and our own scripts extrapolate them in plane waves and k-points and interpolate them onto a denser mesh of k-points.", "Coordinates of k are in the reciprocal axes of the conventional cell."], "caution": "Some of these results are doubtful; see the notes after them.", "structure": {"cell": {"a": 9.724, "c": 11.901}, "sites": [["Sr", "6a", 0, 0, 0.25], ["Sr", "18e", 0.3696, 0, 0.25], ["Pd", "6b", 0, 0, 0], ["O", "36f", 0.0271, 0.1848, 0.4004]], "relaxed_in": "r²SCAN", "starting_structure": "a calculated one from the Materials Project"}, "values": {"band_gap_eV": 3.71, "gap_type": "direct, or nearly so", "valence_top_at": "Γ", "conduction_bottom_at": "Γ", "least_direct_gap_eV": 3.71, "numerical_error_eV": 0.06, "quasiparticle_weight_at_valence_top": 0.74, "quasiparticle_weight_at_conduction_bottom": 0.76, "gap_between_the_same_states_in_r²SCAN_eV": 2.01, "gap_between_the_same_states_with_bare_exchange_eV": 11.7, "band_gap_with_spin_orbit_eV": 3.71, "least_direct_gap_with_spin_orbit_eV": 3.71}, "ground_state": {"method": "r²SCAN", "program": "dft", "energy_above_hull_meV_per_atom": 0, "band_gap_eV": 2.01, "magnetic_order": "none"}, "notes_on_the_results": {"notes": ["Other k-points, in another valley or along a flat band, lie so near an edge in energy that whether the gap is direct is too close to tell. Taken at face value, the conduction band is 0.03 eV higher at a point near k = (0.29, 0, 0.5) than at Γ.", "On 16 k-points, with the screening and the empty bands cut off at 100 eV, G₀W₀'s gap is an unconverged 3.55 eV. Extrapolating the mesh, from 8 and 16 points, changes that by 0.00 eV. Extrapolating the basis, by runs with harder PAW files and cutoffs of up to 260 eV on a coarser mesh, and by a remainder that is fitted to higher cutoffs in small cells, changes it by +0.16 eV. The numerical error is about ±0.06 eV, mostly from the basis.", "Spin–orbit coupling changes r²SCAN's gap by under 0.02 eV."]}, "run_times": {"this_property": ["G₀W₀@r²SCAN quasiparticle energies with their ground state, 3 runs (22 atoms): from 17 s (4 k-points, 832 bands, 100 eV screening cutoff) to 39 s (4 k-points, 888 bands, 105 eV screening cutoff) on 4 vCPUs (AMD EPYC), summing to 90 s.", "G₀W₀@r²SCAN quasiparticle energies with their ground state, 2 runs (22 atoms): 22 s (16 k-points, 832 bands, 100 eV screening cutoff) and 27 s (4 k-points, 1,657 bands, 165 eV screening cutoff) on 16 vCPUs (AMD EPYC).", "G₀W₀@r²SCAN quasiparticle energies with their ground state (22 atoms, 4 k-points, 3,186 bands, 260 eV screening cutoff): 29 s on 60 vCPUs (AMD EPYC).", "r²SCAN single point with band energies (22 atoms, 32 k-points, bands at 1 k-point): 8 s on 4 vCPUs (AMD EPYC).", "r²SCAN+SOC single point with band energies (22 atoms, 32 k-points, with a search for the band edges over many further k-points): 16 s on 16 vCPUs (AMD EPYC).", "Together these used 53 vCPU-minutes."]}}